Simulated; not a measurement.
{"formula": "C12H10Cd2N16", "space_group": "P-1", "property": "refractive index and optical absorption", "method": {"name": "r²SCAN+rVV10 by independent particles, moved to HSE06's gap, without excitons, local fields, phonons or spin–orbit coupling", "program": "dft", "known_error": "In our tests on 54 crystals with direct gaps over 1.2 eV, it missed the refractive index measured below the gap by 3% on average, while Abbe numbers were about a quarter too high, and absorption near the edge was often only half the measured."}, "notes": ["Local fields would lower the index and the absorption most for light polarised perpendicular to its layers. In our tests on four layered semiconductors, that index less the one within the layers was 0.2 to 0.6 too high, so a large birefringence may be half the real one, and a small one many times too small or of the wrong sign.", "The onsets share the error of HSE06's gap. In our tests on 150 semiconductors to which it gave 1 to 4 eV, HSE06 missed the measured gap by 0.3 eV on average, and was up to about 1 eV too narrow in ionic ones.", "Coordinates of k are in the reciprocal axes of the conventional cell.", "The remaining notes are on the crystal's structure and ground state.", "r²SCAN makes azides too stable beside N₂. So an azide can seem stable though the real one would release energy by giving off N₂.", "The gap in r²SCAN+rVV10 is typically 20 to 30% too narrow, by our tests."], "structure": {"cell": {"a": 6.53, "b": 7.646, "c": 9.653, "alpha": 81.24, "beta": 88.71, "gamma": 69.08}, "sites": [["Cd", "2i", 0.2088, 0.1064, 0.4472], ["C", "2i", 0.0922, 0.5451, 0.3385], ["C", "2i", 0.1777, 0.4583, 0.2157], ["C", "2i", 0.2027, 0.5697, 0.0932], ["C", "2i", 0.2709, 0.4854, 0.9744], ["C", "2i", 0.287, 0.1909, 0.1097], ["C", "2i", 0.3108, 0.2936, 0.9822], ["N", "2i", 0.0426, 0.449, 0.4467], ["N", "2i", 0.0565, 0.9908, 0.6419], ["N", "2i", 0.1277, 0.9646, 0.7599], ["N", "2i", 0.1936, 0.9437, 0.8732], ["N", "2i", 0.2233, 0.2707, 0.2239], ["N", "2i", 0.4576, 0.4335, 0.6572], ["N", "2i", 0.4699, 0.2936, 0.6207], ["N", "2i", 0.4785, 0.1479, 0.5842], ["H", "2i", 0.0657, 0.6945, 0.3362], ["H", "2i", 0.1658, 0.7202, 0.0902], ["H", "2i", 0.2914, 0.5677, 0.877], ["H", "2i", 0.3193, 0.0401, 0.1198], ["H", "2i", 0.359, 0.2225, 0.8916]], "relaxed_in": "r²SCAN+rVV10", "starting_structure": "a measured one from the Crystallography Open Database"}, "values": {"refractive_index_at_long_wavelengths": 1.96, "electronic_permittivity": 3.9, "refractive_index_at_589_nm": 2.09, "refractive_index_at_589_nm_by_polarisation": {"nearly perpendicular to the bc plane": 1.71, "at 18° from b": 2.04, "at 13° from c": 2.52}, "birefringence_at_long_wavelengths": 0.625, "birefringence_at_589_nm": 0.803, "abbe_number": null, "onset_of_direct_absorption_at_1_per_μm_eV": 2.61, "onset_above_band_gap_eV": 0.02, "onset_of_direct_absorption_at_10_per_μm_eV": 3.35, "direct_absorption_at_589_nm_per_μm": 0, "efficiency_of_an_ideal_solar_cell_0.5_μm_thick_by_direct_absorption_percent": 10.3}, "ground_state": {"method": "r²SCAN+rVV10", "program": "dft", "energy_above_hull_meV_per_atom": 335, "magnetic_order": "none"}, "notes_on_the_results": {"notes": ["Every transition is moved up by 0.83 eV, which makes the least direct gap 2.60 eV, as in HSE06. That is also its band gap, to within 0.02 eV.", "The transition across r²SCAN+rVV10's least direct gap, at the zone-boundary point k = (0, 0.5, 0.5), is forbidden or nearly so: its Kane energy 2|p|²/m is under 0.01 eV. The first transition at that point whose mean Kane energy is 1 eV or more lies 1.24 eV higher.", "Some polarisation reaches 1 per μm at 2.60 eV, and at 2.96 eV all of them do, a spread of 0.36 eV. The first polarisation lies at 43° from a and the last at 47° from a, 76° apart.", "Up to 10 eV, the mean ε₂, smoothed by 0.1 eV, has peaks of 4.1 at 3.6 eV, 3.2 at 5.7 eV and 6.1 at 6.5 eV.", "The mean index rises by 0.2035 from 656 to 486 nm, for an Abbe number of 5.4, which doesn't count, since the crystal absorbs at or near those wavelengths.", "The mean indices, the absorption, its onsets and the efficiency are from n and k averaged over the three principal polarisations, whose permittivities are the eigenvalues of the complex tensor. The electronic permittivity is the mean of those eigenvalues in the static limit, and so needn't be the mean index squared.", "Sunlight (AM1.5G) offers 5.2 mA/cm² above the band gap of 2.58 eV, of which a film 500 nm thick on a mirror, with no reflection at its front, absorbs 4.9. With only the radiative loss of a perfect absorber with that gap, a film's efficiency would be 10.3%.", "The remaining notes are on the crystal's structure and ground state.", "Its volume ends 6% smaller than in the measured structure from which it began. The calculation leaves out thermal and zero-point expansion."]}, "run_times": {"this_property": ["HSE06 single point with band energies (40 atoms, 24 k-points, bands at 6 k-points): 37 s on 32 vCPUs (AMD EPYC).", "r²SCAN+rVV10 single point with independent-particle optics, 2 runs (40 atoms, 48 k-points): 28 s (1 k-point for the optics, 54 empty bands) and 9.5 min (104 empty bands, k·p interpolation between the k-points) on 16 vCPUs (AMD EPYC).", "Together these used 3.0 vCPU-hours."]}}